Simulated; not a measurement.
{"series": "ZrO2 with n uncompensated anion vacancies, in a cell of 32 formula units, stress-free", "what_changes": "the number n", "about": "These values are gathered from the members' own records, and the series may have further members that aren't given here. A pair of members is compared in the methods that have both. The methods disagree on it if two put it in opposite orders, each by more than any stated margin, and it's otherwise too close to tell if one is within that margin. Signs are counted likewise. A percentage is null where the mean size is within the margin. Agreement between methods doesn't show that they're right.", "quantities": [{"quantity": "the monoclinic (P2₁/c) phase's energy over the polar phase's, in meV per formula unit", "methods_and_checks": ["DFT, from structures that the learned potential PET-MAD proposed. Each semilocal functional has its own relaxations, and any other method is a single point on those of r²SCAN+rVV10. The nearest checks against measurements follow, for r²SCAN+rVV10. The tetragonal phase's energy over the monoclinic's at 0 K, against the heats of that change in hot HfO2 and ZrO2: 28% too high on 2 values (mark 30%); the change is 98% off. This missed our marks. Whether the dopants with which one lab found a high remanent polarisation (Y, La, Sr, Ba, Nd, Sm and Er) favour polar over monoclinic HfO2, at 6.25%, more than those with a low one (Al, Ga, In, Mg, Co and Ni): 42 of 42 pairs go the right way. This met our marks. The order within either group wasn't tested. Which way HfO2's phases move with more Y, Sr, Ba, Mg or Ce, against experiment: 5 of 6 go the right way. This met our marks. The wrong one is Mg's."], "members": [{"member": "n = 0 (Zr32O64)", "r²SCAN+rVV10": -34.2, "r²SCAN": -50.4, "PBEsol": -52.7, "LDA": -39.5, "HSE06": -62.7, "RPA@r²SCAN": -39.3}, {"member": "n = 1 (Zr32O63)", "r²SCAN+rVV10": -28.4, "r²SCAN": -44.3, "PBEsol": -46.5, "LDA": -33.3, "HSE06": -55.9}, {"member": "n = 2 (Zr32O62)", "r²SCAN+rVV10": -26.6, "r²SCAN": -42.7, "PBEsol": -43.2, "LDA": -31.1, "HSE06": -53.9}, {"member": "n = 3 (Zr32O61)", "r²SCAN+rVV10": -24.6, "r²SCAN": -40.2, "PBEsol": -39.9, "LDA": -28.0, "HSE06": -51.5}, {"member": "n = 4 (Zr32O60)", "r²SCAN+rVV10": -23.0, "r²SCAN": -39.1, "PBEsol": -37.3, "LDA": -26.4, "HSE06": -50.7}], "agreement": {"margin": 2.0, "all methods": {"on_each_member's_sign": {"agree": 5, "disagree": 0}, "on_each_pair's_order": {"agree": 7, "disagree": 0, "too_close_to_tell": 3}}, "r²SCAN against r²SCAN+rVV10": {"on_each_member's_sign": {"agree": 5, "disagree": 0}, "on_each_pair's_order": {"agree": 7, "disagree": 0, "too_close_to_tell": 3}, "mean_difference": -16.0, "mean_absolute_difference_as_percent_of_the_mean_size": 58.4, "mean_absolute_difference_in_changes_between_members_as_percent_of_their_mean_size": 5.3}, "PBEsol against r²SCAN+rVV10": {"on_each_member's_sign": {"agree": 5, "disagree": 0}, "on_each_pair's_order": {"agree": 7, "disagree": 0, "too_close_to_tell": 3}, "mean_difference": -16.6, "mean_absolute_difference_as_percent_of_the_mean_size": 60.5, "mean_absolute_difference_in_changes_between_members_as_percent_of_their_mean_size": 42.7}, "LDA against r²SCAN+rVV10": {"on_each_member's_sign": {"agree": 5, "disagree": 0}, "on_each_pair's_order": {"agree": 7, "disagree": 0, "too_close_to_tell": 3}, "mean_difference": -4.3, "mean_absolute_difference_as_percent_of_the_mean_size": 15.7, "mean_absolute_difference_in_changes_between_members_as_percent_of_their_mean_size": 20.2}, "HSE06 against r²SCAN+rVV10": {"on_each_member's_sign": {"agree": 5, "disagree": 0}, "on_each_pair's_order": {"agree": 7, "disagree": 0, "too_close_to_tell": 3}, "mean_difference": -27.6, "mean_absolute_difference_as_percent_of_the_mean_size": 100.8, "mean_absolute_difference_in_changes_between_members_as_percent_of_their_mean_size": 13.7}}}, {"quantity": "the tetragonal (P4₂/nmc) phase's energy over the polar phase's, in meV per formula unit", "methods_and_checks": ["DFT, from structures that the learned potential PET-MAD proposed. Each semilocal functional has its own relaxations, and any other method is a single point on those of r²SCAN+rVV10. The nearest checks against measurements follow, for r²SCAN+rVV10. The tetragonal phase's energy over the monoclinic's at 0 K, against the heats of that change in hot HfO2 and ZrO2: 28% too high on 2 values (mark 30%); the change is 98% off. This missed our marks. Whether the dopants with which one lab found a high remanent polarisation (Y, La, Sr, Ba, Nd, Sm and Er) favour polar over monoclinic HfO2, at 6.25%, more than those with a low one (Al, Ga, In, Mg, Co and Ni): 42 of 42 pairs go the right way. This met our marks. The order within either group wasn't tested. Which way HfO2's phases move with more Y, Sr, Ba, Mg or Ce, against experiment: 5 of 6 go the right way. This met our marks. The wrong one is Mg's."], "members": [{"member": "n = 0 (Zr32O64)", "r²SCAN+rVV10": 26.8, "r²SCAN": 30.4, "PBEsol": 26.0, "LDA": 10.1, "HSE06": 31.7, "RPA@r²SCAN": 24.3}, {"member": "n = 1 (Zr32O63)", "r²SCAN+rVV10": 24.0, "r²SCAN": 27.7, "PBEsol": 24.2, "LDA": 8.1, "HSE06": 28.6}, {"member": "n = 2 (Zr32O62)", "r²SCAN+rVV10": 18.7, "r²SCAN": 22.5, "PBEsol": 20.1, "LDA": 3.5, "HSE06": 23.3}, {"member": "n = 3 (Zr32O61)", "r²SCAN+rVV10": 13.3, "r²SCAN": 17.3, "PBEsol": 15.7, "LDA": -1.7, "HSE06": 17.7}, {"member": "n = 4 (Zr32O60)", "r²SCAN+rVV10": 4.0, "r²SCAN": 8.3, "PBEsol": 7.5, "LDA": -10.9, "HSE06": 8.4}], "agreement": {"margin": 2.0, "all methods": {"on_each_member's_sign": {"agree": 3, "disagree": 1, "too_close_to_tell": 1}, "on_each_pair's_order": {"agree": 9, "disagree": 0, "too_close_to_tell": 1}}, "r²SCAN against r²SCAN+rVV10": {"on_each_member's_sign": {"agree": 5, "disagree": 0}, "on_each_pair's_order": {"agree": 10, "disagree": 0}, "mean_difference": 3.88, "mean_absolute_difference_as_percent_of_the_mean_size": 22.4, "mean_absolute_difference_in_changes_between_members_as_percent_of_their_mean_size": 3.0}, "PBEsol against r²SCAN+rVV10": {"on_each_member's_sign": {"agree": 5, "disagree": 0}, "on_each_pair's_order": {"agree": 9, "disagree": 0, "too_close_to_tell": 1}, "mean_difference": 1.34, "mean_absolute_difference_as_percent_of_the_mean_size": 9.6, "mean_absolute_difference_in_changes_between_members_as_percent_of_their_mean_size": 19.2}, "LDA against r²SCAN+rVV10": {"on_each_member's_sign": {"agree": 3, "disagree": 1, "too_close_to_tell": 1}, "on_each_pair's_order": {"agree": 9, "disagree": 0, "too_close_to_tell": 1}, "mean_difference": -15.5, "mean_absolute_difference_as_percent_of_the_mean_size": 89.5, "mean_absolute_difference_in_changes_between_members_as_percent_of_their_mean_size": 8.0}, "HSE06 against r²SCAN+rVV10": {"on_each_member's_sign": {"agree": 5, "disagree": 0}, "on_each_pair's_order": {"agree": 10, "disagree": 0}, "mean_difference": 4.58, "mean_absolute_difference_as_percent_of_the_mean_size": 26.4, "mean_absolute_difference_in_changes_between_members_as_percent_of_their_mean_size": 2.1}}}, {"quantity": "the polar phase's gap, in eV", "methods_and_checks": ["DFT, from structures that the learned potential PET-MAD proposed. Each semilocal functional has its own relaxations, and any other method is a single point on those of r²SCAN+rVV10. The gap counts a defect's level. The nearest checks against measurements follow. The HSE06 gap, against a film of Hf0.5Zr0.5O2: 6% too high on 1 value (mark 10%). This met our marks."], "members": [{"member": "n = 0 (Zr32O64)", "r²SCAN+rVV10": 4.4, "r²SCAN": 4.4, "PBEsol": 3.87, "LDA": 3.9, "HSE06": 5.52, "G₀W₀@r²SCAN": 5.76}, {"member": "n = 1 (Zr32O63)", "r²SCAN+rVV10": 1.69, "r²SCAN": 1.67, "PBEsol": 1.35, "LDA": 1.33, "HSE06": 2.32}, {"member": "n = 2 (Zr32O62)", "r²SCAN+rVV10": 1.6, "r²SCAN": 1.58, "PBEsol": 1.28, "LDA": 1.26, "HSE06": 2.22}, {"member": "n = 3 (Zr32O61)", "r²SCAN+rVV10": 1.57, "r²SCAN": 1.54, "PBEsol": 1.24, "LDA": 1.22, "HSE06": 2.18}, {"member": "n = 4 (Zr32O60)", "r²SCAN+rVV10": 1.4, "r²SCAN": 1.38, "PBEsol": 1.08, "LDA": 1.05, "HSE06": 2.0}], "agreement": {"margin": 0.03, "all methods": {"on_each_member's_sign": {"agree": 5, "disagree": 0}, "on_each_pair's_order": {"agree": 9, "disagree": 0, "too_close_to_tell": 1}}, "r²SCAN against r²SCAN+rVV10": {"on_each_member's_sign": {"agree": 5, "disagree": 0}, "on_each_pair's_order": {"agree": 9, "disagree": 0, "too_close_to_tell": 1}, "mean_difference": -0.018, "mean_absolute_difference_as_percent_of_the_mean_size": 0.8, "mean_absolute_difference_in_changes_between_members_as_percent_of_their_mean_size": 1.0}, "PBEsol against r²SCAN+rVV10": {"on_each_member's_sign": {"agree": 5, "disagree": 0}, "on_each_pair's_order": {"agree": 9, "disagree": 0, "too_close_to_tell": 1}, "mean_difference": -0.368, "mean_absolute_difference_as_percent_of_the_mean_size": 17.3, "mean_absolute_difference_in_changes_between_members_as_percent_of_their_mean_size": 7.2}, "LDA against r²SCAN+rVV10": {"on_each_member's_sign": {"agree": 5, "disagree": 0}, "on_each_pair's_order": {"agree": 9, "disagree": 0, "too_close_to_tell": 1}, "mean_difference": -0.38, "mean_absolute_difference_as_percent_of_the_mean_size": 17.8, "mean_absolute_difference_in_changes_between_members_as_percent_of_their_mean_size": 5.4}, "HSE06 against r²SCAN+rVV10": {"on_each_member's_sign": {"agree": 5, "disagree": 0}, "on_each_pair's_order": {"agree": 9, "disagree": 0, "too_close_to_tell": 1}, "mean_difference": 0.716, "mean_absolute_difference_as_percent_of_the_mean_size": 33.6, "mean_absolute_difference_in_changes_between_members_as_percent_of_their_mean_size": 17.3}}}, {"quantity": "the barrier to uniform reversal by the tetragonal structure, in meV per formula unit", "methods_and_checks": ["DFT, from structures that the learned potential PET-MAD proposed. Each semilocal functional has its own relaxations, and any other method is a single point on those of r²SCAN+rVV10. A barrier is its top over the starting state, so it leaves out the larger climb from any lower structure on the way. Barriers have no measured values. The nearest checks against measurements follow, for r²SCAN+rVV10. The steepest slope of a uniform reversal's energy against its polarisation, on the route where it's least, against the coercive fields along c of (111) HfO2 films with Ce, Y or Zr: 7.7 times as large on 5 values (mark 50%). This missed our marks. Films switch by nuclei and moving walls."], "members": [{"member": "n = 0 (Zr32O64)", "r²SCAN+rVV10": 42.2, "r²SCAN": 40.8, "PBEsol": 41.5, "LDA": 39.0, "HSE06": 41.1, "RPA@r²SCAN": 45.6}, {"member": "n = 1 (Zr32O63)", "r²SCAN+rVV10": 41.3, "r²SCAN": 39.8, "PBEsol": 41.3, "LDA": 38.9, "HSE06": 39.5}, {"member": "n = 2 (Zr32O62)", "r²SCAN+rVV10": 43.7, "r²SCAN": 42.0, "PBEsol": 44.3, "LDA": 42.2, "HSE06": 41.5}, {"member": "n = 3 (Zr32O61)", "r²SCAN+rVV10": 43.5, "r²SCAN": 41.7, "PBEsol": 44.9, "LDA": 42.9, "HSE06": 40.3}, {"member": "n = 4 (Zr32O60)", "note": "Its own record lists a doubt. The free path reaches the same state as the route by the tetragonal structure over a lower top whose rows are also in step, so that band's barrier may be only an upper bound. The rest of the free path needn't be uniform, though.", "r²SCAN": 40.8, "PBEsol": 45.3, "LDA": 43.7, "HSE06": 39.0}]}, {"quantity": "the barrier to uniform reversal across the cation planes, in meV per formula unit", "methods_and_checks": ["DFT, from structures that the learned potential PET-MAD proposed. Each semilocal functional has its own relaxations, and any other method is a single point on those of r²SCAN+rVV10. A barrier is its top over the starting state, so it leaves out the larger climb from any lower structure on the way. Barriers have no measured values. The nearest checks against measurements follow, for r²SCAN+rVV10. The steepest slope of a uniform reversal's energy against its polarisation, on the route where it's least, against the coercive fields along c of (111) HfO2 films with Ce, Y or Zr: 7.7 times as large on 5 values (mark 50%). This missed our marks. Films switch by nuclei and moving walls."], "members": [{"member": "n = 0 (Zr32O64)", "r²SCAN+rVV10": 129.1, "r²SCAN": 142.4, "PBEsol": 134.8, "LDA": 130.7, "HSE06": 163.8, "RPA@r²SCAN": 144.0}, {"member": "n = 1 (Zr32O63)", "r²SCAN+rVV10": 119.6, "r²SCAN": 134.3, "PBEsol": 124.1, "LDA": 116.8, "HSE06": 155.8}, {"member": "n = 2 (Zr32O62)", "r²SCAN+rVV10": 109.4, "r²SCAN": 125.4, "PBEsol": 112.8, "LDA": 102.5, "HSE06": 147.0}, {"member": "n = 3 (Zr32O61)", "r²SCAN+rVV10": 98.3, "r²SCAN": 115.7, "PBEsol": 101.0, "LDA": 87.2, "HSE06": 137.4}, {"member": "n = 4 (Zr32O60)", "r²SCAN+rVV10": 83.8, "r²SCAN": 102.6, "PBEsol": 84.9, "LDA": 67.7, "HSE06": 124.5}], "agreement": {"margin": 2.0, "all methods": {"on_each_member's_sign": {"agree": 5, "disagree": 0}, "on_each_pair's_order": {"agree": 10, "disagree": 0}}, "r²SCAN against r²SCAN+rVV10": {"on_each_member's_sign": {"agree": 5, "disagree": 0}, "on_each_pair's_order": {"agree": 10, "disagree": 0}, "mean_difference": 16.0, "mean_absolute_difference_as_percent_of_the_mean_size": 14.8, "mean_absolute_difference_in_changes_between_members_as_percent_of_their_mean_size": 12.2}, "PBEsol against r²SCAN+rVV10": {"on_each_member's_sign": {"agree": 5, "disagree": 0}, "on_each_pair's_order": {"agree": 10, "disagree": 0}, "mean_difference": 3.48, "mean_absolute_difference_as_percent_of_the_mean_size": 3.2, "mean_absolute_difference_in_changes_between_members_as_percent_of_their_mean_size": 9.8}, "LDA against r²SCAN+rVV10": {"on_each_member's_sign": {"agree": 5, "disagree": 0}, "on_each_pair's_order": {"agree": 10, "disagree": 0}, "mean_difference": -7.06, "mean_absolute_difference_as_percent_of_the_mean_size": 7.1, "mean_absolute_difference_in_changes_between_members_as_percent_of_their_mean_size": 39.1}, "HSE06 against r²SCAN+rVV10": {"on_each_member's_sign": {"agree": 5, "disagree": 0}, "on_each_pair's_order": {"agree": 10, "disagree": 0}, "mean_difference": 37.7, "mean_absolute_difference_as_percent_of_the_mean_size": 34.9, "mean_absolute_difference_in_changes_between_members_as_percent_of_their_mean_size": 13.3}}}, {"quantity": "the barrier on the lowest free path found, in meV per formula unit", "methods_and_checks": ["DFT, from structures that the learned potential PET-MAD proposed. Each semilocal functional has its own relaxations, and any other method is a single point on those of r²SCAN+rVV10. A barrier is its top over the starting state, so it leaves out the larger climb from any lower structure on the way. On a free path the rows of atoms needn't reverse in step, so its barrier depends on the cell's size. The main method is r²SCAN+rVV10. The other methods have only the saddle that is highest in the main one. Barriers have no measured values. The nearest checks against measurements follow, for r²SCAN+rVV10. The steepest slope of a uniform reversal's energy against its polarisation, on the route where it's least, against the coercive fields along c of (111) HfO2 films with Ce, Y or Zr: 7.7 times as large on 5 values (mark 50%). This missed our marks. Films switch by nuclei and moving walls."], "members": [{"member": "n = 0 (Zr32O64)", "note": "Its rows are in step at its top.", "r²SCAN+rVV10": 42.2, "r²SCAN": 40.8, "PBEsol": 41.6, "LDA": 38.3, "HSE06": 40.9}, {"member": "n = 1 (Zr32O63)", "r²SCAN+rVV10": 40.7, "r²SCAN": 39.2, "PBEsol": 40.0, "LDA": 36.3, "HSE06": 39.1}, {"member": "n = 2 (Zr32O62)", "note": "Its own record lists a doubt. In r²SCAN and LDA no saddle was found near the free path's top, so it has no value there.", "r²SCAN+rVV10": 43.2, "PBEsol": 43.8, "HSE06": 41.1}, {"member": "n = 3 (Zr32O61)", "note": "Its own record lists a doubt. r²SCAN+rVV10 found no saddle near the free path's top, which was only relaxed across PET-MAD's path, and wasn't relaxed in other functionals.", "r²SCAN+rVV10": 38.5, "HSE06": 38.0}, {"member": "n = 4 (Zr32O60)", "note": "Its rows are in step at its top. Its own record lists a doubt. r²SCAN+rVV10 found no saddle near the free path's top, which was only relaxed across PET-MAD's path, and wasn't relaxed in other functionals.", "r²SCAN+rVV10": 37.7, "HSE06": 37.2}], "agreement": {"margin": 2.0, "all methods": {"on_each_member's_sign": {"agree": 5, "disagree": 0}, "on_each_pair's_order": {"agree": 4, "disagree": 0, "too_close_to_tell": 6}}, "HSE06 against r²SCAN+rVV10": {"on_each_member's_sign": {"agree": 5, "disagree": 0}, "on_each_pair's_order": {"agree": 4, "disagree": 0, "too_close_to_tell": 6}, "mean_difference": -1.2, "mean_absolute_difference_as_percent_of_the_mean_size": 3.0, "mean_absolute_difference_in_changes_between_members_as_percent_of_their_mean_size": 29.3}, "PBEsol against r²SCAN+rVV10": {"on_each_member's_sign": {"agree": 3, "disagree": 0}, "on_each_pair's_order": {"agree": 1, "disagree": 0, "too_close_to_tell": 2}, "mean_difference": -0.233, "mean_absolute_difference_as_percent_of_the_mean_size": 1.5, "mean_absolute_difference_in_changes_between_members_as_percent_of_their_mean_size": null}, "r²SCAN against r²SCAN+rVV10": {"on_each_member's_sign": {"agree": 2, "disagree": 0}, "on_each_pair's_order": {"agree": 0, "disagree": 0, "too_close_to_tell": 1}, "mean_difference": -1.45, "mean_absolute_difference_as_percent_of_the_mean_size": 3.5, "mean_absolute_difference_in_changes_between_members_as_percent_of_their_mean_size": null}, "LDA against r²SCAN+rVV10": {"on_each_member's_sign": {"agree": 2, "disagree": 0}, "on_each_pair's_order": {"agree": 0, "disagree": 0, "too_close_to_tell": 1}, "mean_difference": -4.15, "mean_absolute_difference_as_percent_of_the_mean_size": 10.0, "mean_absolute_difference_in_changes_between_members_as_percent_of_their_mean_size": null}}}, {"quantity": "the polarisation that reverses by the tetragonal structure, in μC/cm²", "methods_and_checks": ["DFT, from structures that the learned potential PET-MAD proposed. Each semilocal functional has its own relaxations, and any other method is a single point on those of r²SCAN+rVV10. The nearest checks against measurements follow, for r²SCAN+rVV10. The polarisation by the tetragonal route, against spontaneous ones inferred from Y-doped HfO2 films: 12% off on 3 values (mark 20%). This met our marks. That polarisation, against √3 times the remanent one of (111) HfO2 films with Ce, Y or Zr: 2.1 times as large on 5 values (mark 20%); the changes are 46% off; 2 of 2 go the right way. This missed our marks. A remanent value counts only the part of a film that is polar and switches."], "members": [{"member": "n = 0 (Zr32O64)", "r²SCAN+rVV10": 53.7, "r²SCAN": 51.7, "PBEsol": 54.5, "LDA": 56.4}, {"member": "n = 1 (Zr32O63)", "r²SCAN+rVV10": 54.7, "r²SCAN": 52.4, "PBEsol": 55.4, "LDA": 57.6}, {"member": "n = 2 (Zr32O62)", "r²SCAN+rVV10": 55.6, "r²SCAN": 53.7, "PBEsol": 56.8, "LDA": 58.9}, {"member": "n = 3 (Zr32O61)", "r²SCAN+rVV10": 56.9, "r²SCAN": 54.7, "PBEsol": 57.9, "LDA": 60.2}, {"member": "n = 4 (Zr32O60)", "r²SCAN+rVV10": 57.8, "r²SCAN": 55.3, "PBEsol": 59.0, "LDA": 61.5}], "agreement": {"margin": 0.3, "all methods": {"on_each_member's_sign": {"agree": 5, "disagree": 0}, "on_each_pair's_order": {"agree": 10, "disagree": 0}}, "r²SCAN against r²SCAN+rVV10": {"on_each_member's_sign": {"agree": 5, "disagree": 0}, "on_each_pair's_order": {"agree": 10, "disagree": 0}, "mean_difference": -2.18, "mean_absolute_difference_as_percent_of_the_mean_size": 3.9, "mean_absolute_difference_in_changes_between_members_as_percent_of_their_mean_size": 14.4}, "PBEsol against r²SCAN+rVV10": {"on_each_member's_sign": {"agree": 5, "disagree": 0}, "on_each_pair's_order": {"agree": 10, "disagree": 0}, "mean_difference": 0.98, "mean_absolute_difference_as_percent_of_the_mean_size": 1.8, "mean_absolute_difference_in_changes_between_members_as_percent_of_their_mean_size": 13.5}, "LDA against r²SCAN+rVV10": {"on_each_member's_sign": {"agree": 5, "disagree": 0}, "on_each_pair's_order": {"agree": 10, "disagree": 0}, "mean_difference": 3.18, "mean_absolute_difference_as_percent_of_the_mean_size": 5.7, "mean_absolute_difference_in_changes_between_members_as_percent_of_their_mean_size": 23.1}}}, {"quantity": "the polarisation that reverses across the cation planes, in μC/cm²", "methods_and_checks": ["DFT, from structures that the learned potential PET-MAD proposed. Each semilocal functional has its own relaxations, and any other method is a single point on those of r²SCAN+rVV10. The nearest checks against measurements follow, for r²SCAN+rVV10. The polarisation by the tetragonal route, against spontaneous ones inferred from Y-doped HfO2 films: 12% off on 3 values (mark 20%). This met our marks. That polarisation, against √3 times the remanent one of (111) HfO2 films with Ce, Y or Zr: 2.1 times as large on 5 values (mark 20%); the changes are 46% off; 2 of 2 go the right way. This missed our marks. A remanent value counts only the part of a film that is polar and switches."], "members": [{"member": "n = 0 (Zr32O64)", "r²SCAN+rVV10": 66.5, "r²SCAN": 67.8, "PBEsol": 66.2, "LDA": 66.1}, {"member": "n = 1 (Zr32O63)", "r²SCAN+rVV10": 65.4, "r²SCAN": 67.1, "PBEsol": 65.3, "LDA": 64.9}, {"member": "n = 2 (Zr32O62)", "r²SCAN+rVV10": 64.5, "r²SCAN": 65.9, "PBEsol": 64.1, "LDA": 63.6}, {"member": "n = 3 (Zr32O61)", "r²SCAN+rVV10": 63.3, "r²SCAN": 65.0, "PBEsol": 62.9, "LDA": 62.4}, {"member": "n = 4 (Zr32O60)", "r²SCAN+rVV10": 62.3, "r²SCAN": 64.3, "PBEsol": 61.7, "LDA": 60.9}], "agreement": {"margin": 0.3, "all methods": {"on_each_member's_sign": {"agree": 5, "disagree": 0}, "on_each_pair's_order": {"agree": 10, "disagree": 0}}, "r²SCAN against r²SCAN+rVV10": {"on_each_member's_sign": {"agree": 5, "disagree": 0}, "on_each_pair's_order": {"agree": 10, "disagree": 0}, "mean_difference": 1.62, "mean_absolute_difference_as_percent_of_the_mean_size": 2.5, "mean_absolute_difference_in_changes_between_members_as_percent_of_their_mean_size": 16.2}, "PBEsol against r²SCAN+rVV10": {"on_each_member's_sign": {"agree": 5, "disagree": 0}, "on_each_pair's_order": {"agree": 10, "disagree": 0}, "mean_difference": -0.36, "mean_absolute_difference_as_percent_of_the_mean_size": 0.6, "mean_absolute_difference_in_changes_between_members_as_percent_of_their_mean_size": 10.5}, "LDA against r²SCAN+rVV10": {"on_each_member's_sign": {"agree": 5, "disagree": 0}, "on_each_pair's_order": {"agree": 10, "disagree": 0}, "mean_difference": -0.82, "mean_absolute_difference_as_percent_of_the_mean_size": 1.3, "mean_absolute_difference_in_changes_between_members_as_percent_of_their_mean_size": 22.9}}}]}